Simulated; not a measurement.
{"formula": "C7H7NO2", "space_group": "P2_1", "property": "electric field gradients and quadrupole couplings", "method": {"name": "r²SCAN+rVV10", "program": "dft", "known_error": "In our tests on 74 crystals, 83 quadrupole couplings of various elements lay typically 10% from the measured ones, and within 25% four times in five, though small ones can be far off."}, "notes": ["The gradients are for atoms at rest. Vzz is the tensor's principal value of largest size. A coupling is the size of eQVzz/h, for the isotope's tabulated quadrupole moment Q (Stone, IAEA, INDC(NDS)-0833, 2021). A site's number counts its element's sites in the structure's order.", "Our tests had no ²H, and no ¹⁴N in a molecule. Where water or a CH₃, NH₃ or NH₄ group turns, a measured coupling is an average, and can be far smaller.", "The remaining notes are on the crystal's structure and ground state.", "In a crystal of molecules, the gap in r²SCAN+rVV10 was typically 35 to 45% narrower than by G₀W₀ in our tests."], "values": {"sites": {"C1": {"Vzz_1e21_V_per_m2": 3.46, "asymmetry": 0.78}, "C2": {"Vzz_1e21_V_per_m2": 3.24, "asymmetry": 0.57}, "C3": {"Vzz_1e21_V_per_m2": 2.14, "asymmetry": 0.52}, "C4": {"Vzz_1e21_V_per_m2": 4.25, "asymmetry": 0.08}, "C5": {"Vzz_1e21_V_per_m2": 3.34, "asymmetry": 0.68}, "C6": {"Vzz_1e21_V_per_m2": 2.98, "asymmetry": 0.1}, "C7": {"Vzz_1e21_V_per_m2": 0.84, "asymmetry": 0.2}, "H1": {"Vzz_1e21_V_per_m2": 2.8, "asymmetry": 0.05, "isotope": "2H", "quadrupole_coupling_size_MHz": 0.194, "highest_NQR_line_MHz": 0.148}, "H2": {"Vzz_1e21_V_per_m2": 1.72, "asymmetry": 0.19, "isotope": "2H", "quadrupole_coupling_size_MHz": 0.119, "highest_NQR_line_MHz": 0.095}, "H3": {"Vzz_1e21_V_per_m2": 2.78, "asymmetry": 0.05, "isotope": "2H", "quadrupole_coupling_size_MHz": 0.192, "highest_NQR_line_MHz": 0.147}, "H4": {"Vzz_1e21_V_per_m2": 2.9, "asymmetry": 0.02, "isotope": "2H", "quadrupole_coupling_size_MHz": 0.2, "highest_NQR_line_MHz": 0.151}, "H5": {"Vzz_1e21_V_per_m2": 2.82, "asymmetry": 0.04, "isotope": "2H", "quadrupole_coupling_size_MHz": 0.195, "highest_NQR_line_MHz": 0.148}, "H6": {"Vzz_1e21_V_per_m2": 2.77, "asymmetry": 0.05, "isotope": "2H", "quadrupole_coupling_size_MHz": 0.191, "highest_NQR_line_MHz": 0.146}, "H7": {"Vzz_1e21_V_per_m2": 2.8, "asymmetry": 0.06, "isotope": "2H", "quadrupole_coupling_size_MHz": 0.194, "highest_NQR_line_MHz": 0.148}, "O1": {"Vzz_1e21_V_per_m2": 12.3, "asymmetry": 0.12, "isotope": "17O", "quadrupole_coupling_size_MHz": 7.61, "highest_NQR_line_MHz": 2.28}, "O2": {"Vzz_1e21_V_per_m2": -14.7, "asymmetry": 0.09, "isotope": "17O", "quadrupole_coupling_size_MHz": 9.07, "highest_NQR_line_MHz": 2.72}, "N": {"Vzz_1e21_V_per_m2": -7.87, "asymmetry": 0.14, "Vzz_axis": "at 59° to its shortest bond (to C)", "isotope": "14N", "quadrupole_coupling_size_MHz": 3.89, "highest_NQR_line_MHz": 3.05}}}, "structure": {"cell": {"a": 3.672, "b": 13.637, "c": 5.926, "beta": 92.68}, "sites": [["C", "2a", 0.0011, 0, 0.4578], ["C", "2a", 0.0875, 0.6778, 0.4679], ["C", "2a", 0.1286, 0.581, 0.3989], ["C", "2a", 0.2803, 0.5649, 0.1913], ["C", "2a", 0.3351, 0.7388, 0.1447], ["C", "2a", 0.3843, 0.6442, 0.0638], ["C", "2a", 0.4452, 0.8268, 0.0157], ["H", "2a", 0.0333, 0.1936, 0.3722], ["H", "2a", 0.0636, 0.8576, 0.45], ["H", "2a", 0.2086, 0.8714, 0.9648], ["H", "2a", 0.3158, 0.491, 0.1304], ["H", "2a", 0.4148, 0.3064, 0.1355], ["H", "2a", 0.3783, 0.3737, 0.8774], ["H", "2a", 0.5079, 0.632, 0.9039], ["O", "2a", 0.048, 0.4124, 0.4538], ["O", "2a", 0.1434, 0.0145, 0.2787], ["N", "2a", 0.1864, 0.7543, 0.3456]], "relaxed_in": "r²SCAN+rVV10", "starting_structure": "a measured one from the Crystallography Open Database"}, "ground_state": {"method": "r²SCAN+rVV10", "program": "dft", "energy_above_hull_meV_per_atom": 169, "magnetic_order": "none"}, "notes_on_the_results": {"notes": ["Among the atoms of N, Vzz lies along 2 different directions.", "By Löwdin's projections, N's p orbital along the axis of Vzz holds 1.54 electrons, and the two across it 1.18 each on average. These counts move charge from anions to cations, so they compare only between sites with like neighbours, and to about 0.03 electron. In our tests such counts followed large changes of a gradient, but not always those of about 10%.", "The remaining notes are on the crystal's structure and ground state.", "Its volume ends 8% smaller than in the measured structure from which it began. The calculation leaves out thermal and zero-point expansion."]}, "run_times": {"this_property": ["r²SCAN+rVV10 single point with electric field gradients (34 atoms, 128 k-points): 14 s on 16 vCPUs (AMD EPYC).", "r²SCAN+rVV10 single point (34 atoms, 128 k-points): 20 s on 16 vCPUs (AMD EPYC).", "Together these used 9.1 vCPU-minutes."]}}